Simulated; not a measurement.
{"formula": "BaPd4Au8", "space_group": "I4/mmm", "property": "orbital make-up of the electronic states", "method": {"name": "r²SCAN, with Löwdin's projections of the states", "program": "our DFT code", "known_error": "In our tests on 61 crystals, our DFT code and VASP agreed within 0.05 eV on a centre and 1 point on a share nine times in ten, but another choice of orbitals often changes a share by 10 to 60% of itself, and typically moves a centre by 0.1 eV, or by 0.3 for an early metal's d and 0.7 for a metal's p."}, "notes": ["Our DFT code projects the states on free atoms' orbitals, made orthogonal by Löwdin's method, and our own script averages over energy, so counts and shares are approximate.", "A shell's centre is the mean energy of the middle 80% of its filled states, over all its element's atoms, and its marks are the means around their 10% and 90% points. Its count includes its share of the bonds, so a formally empty shell has one too.", "Energies are from the Fermi level, and states are counted down to −12 eV, or −17 for Ba 5p. A shell may have gaps between its marks, so its centre is a mean and needn't be a level. Weight in a distant band can pull a mark far out, and the centre too.", "Densities of states are of both spins, and are converged to about 5%, except beside narrow peaks and in dips. Those at the Fermi level are averaged over about 0.1 eV, so beside a steep edge they take in its tail.", "The empty d shell of Ba is projected on for the shares, and not for the counts.", "The d shell of Ba is wide enough to take in part of the neighbours' states, so its weight at the Fermi level can be too high.", "These states are calculated without spin–orbit coupling, which would split Au 5d and Ba 5p."], "caution": "Some of these results are doubtful; see the notes after them.", "values": {"filled_shells": {"Ba 5p": {"electrons_per_atom": 6.0, "centre_eV": -13.01, "lower_mark_eV": -13.1, "upper_mark_eV": -11.8}, "Pd 4d": {"electrons_per_atom": 9.4, "centre_eV": -2.32, "lower_mark_eV": -5.0, "upper_mark_eV": -0.8}, "Au 5d": {"electrons_per_atom": 9.8, "centre_eV": -3.95, "lower_mark_eV": -5.5, "upper_mark_eV": -1.9}}, "states_at_the_fermi_level_per_eV_per_atom": 0.35, "mean_states_per_eV_per_atom_in_ranges_from_the_fermi_level": {"−1.5 to 0 eV": 0.93, "−0.3 to 0 eV": 0.4, "0 to 0.3 eV": 0.36, "0 to 1.5 eV": 0.28}, "shares_at_the_fermi_level_percent": {"Pd 4d": 31, "Au 5d": 18, "Ba 5d": 5, "the rest": 47}, "states_at_the_fermi_level_per_eV_per_atom_of_its_element": {"Ba 5d": 0.23, "Pd 4d": 0.34, "Au 5d": 0.1}}, "structure": {"cell": {"a": 9.331, "c": 5.589}, "sites": [["Ba", "2a", 0, 0, 0], ["Pd", "8f", 0.25, 0.25, 0.25], ["Au", "8i", 0.3457, 0, 0], ["Au", "8j", 0.2748, 0.5, 0]], "relaxed_in": "r²SCAN", "starting_structure": "a calculated one from the Alexandria database"}, "ground_state": {"method": "r²SCAN", "program": "our DFT code", "energy_above_hull_meV_per_atom": 31, "magnetic_order": "none"}, "notes_on_the_results": {"notes": ["Within 1.5 eV of the Fermi level the density of states, per eV and atom and averaged over about 0.1 eV, is highest (1.89) at the lower end of that range. Within 1.5 eV of the Fermi level it is lowest (0.20) at +1.05 eV.", "The rest of the states lies in shells that aren't named, such as most elements' outer s, or in no orbital, as between the atoms. At the Fermi level it is so large that the named shells are a poor description. Most metals' empty p shells aren't projected on, so their neighbours' counts and shares take in part of that weight."]}, "run_times": {"this_property": ["Our DFT code, r²SCAN single point with density of states, 2 runs (13 atoms, 8×8×8 k-mesh, 14×14×14 k-mesh for the density of states): 45 to 50 s each on 16 vCPUs (AMD EPYC).", "Of these, the runs added for the analysis of the shells (methods run: r²SCAN) used 13 vCPU-minutes.", "Of these, the runs added for the analysis of the Fermi level (methods run: r²SCAN) used 12 vCPU-minutes.", "A calculation may also rest on runs that weren't added for it."]}}